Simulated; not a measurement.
{"formula": "Tl4NpTe4", "space_group": "C2/m", "property": "magnetic ground state among collinear orders", "method": {"name": "r²SCAN+rVV10", "program": "dft", "known_error": "On compounds of Ce, Yb and the actinides in our tests, it told rightly whether a magnet has a net moment or is an antiferromagnet in 29 of 41, and gave moments to 30 of 43 that have no magnetic order."}, "notes": ["The moments are spins alone, and a site's is that within a sphere whose radius is about 0.4 of its atom's shortest bond.", "A label such as Te1 counts that element's sites, in the structure's order.", "The values with spin–orbit coupling rest on a further run, with no atom moved and the spins started along c. All the others leave it out. A small change in an actinide's spin doesn't show that the coupling matters little.", "A partly filled 5f shell has several states in r²SCAN, and a calculation can end in one that is up to 0.1 eV per atom above the lowest, with another gap and another ranking of the magnetic orders.", "The moments on neptunium are the spins alone, without the orbital moment, which opposes the spin and is usually as large or larger. The real moments on neptunium, and their order, may be quite different, or they may vanish.", "With moments on an open 5f shell, the gap in r²SCAN+rVV10 was typically one to two thirds of HSE06's in our tests, both without spin–orbit coupling, which may narrow them."], "caution": "Some of these results are doubtful; see the notes after them.", "structure": {"cell": {"a": 14.787, "b": 4.533, "c": 10.919, "beta": 119.9}, "sites": [["Tl", "4i", 0.1869, 0, 0.7516], ["Tl", "4i", 0.4266, 0, 0.5967], ["Np", "2a", 0, 0, 0], ["Te", "4i", 0.1728, 0, 0.3042], ["Te", "4i", 0.3876, 0, 0.0635]], "relaxed_in": "r²SCAN+rVV10", "starting_structure": "a guess, made by putting other elements into a known structure and scaling its cell"}, "values": {"magnetic_order": "antiferromagnetic", "kind_of_order_is_decided_in_this_method": false, "net_moment_μB_per_formula_unit": 0.0, "site_moments_μB": {"Np": [3.32, -3.32], "Te1": [0.07, -0.07]}, "with_spin_orbit": {"sizes_of_spin_moments_μB": {"Np": 3.14}}, "without_it_on_the_same_k_points": {"sizes_of_spin_moments_μB": {"Np": 3.32}}, "list_of_orders": null}, "ground_state": {"method": "r²SCAN+rVV10", "program": "dft", "energy_above_hull_meV_per_atom": 31}, "notes_on_the_results": {"notes": ["The magnetic order is undecided, since the states that were compared may fill their orbitals differently. The values are for the one that ends lowest. Spins are opposed in all of the Np–Np pairs at 4.53 Å. The spins form alternating (1 1 −1) layers, 4.2 Å apart.", "This is the lowest state found from nine collinear starts. With the two compared states relaxed and with the full k-points, this state lies 7.5 meV per Np below parallel spins.", "The rougher runs and the final ones disagree, so the differences from parallel spins in the rougher runs aren't couplings of the spins, and the order is in doubt.", "Two rougher runs on one structure, from the same starting spins, ended 16 meV per atom apart, probably in different states of the electrons, so the differences between the crystal's magnetic orders are in doubt.", "The ground state's band edges weren't searched for again with spin–orbit coupling, so its gap with that may be too wide."]}}